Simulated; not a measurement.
{"formula": "MgNiCm2O6", "space_group": "R-3", "property": "band gap", "method": {"name": "HSE06, without phonons or spin–orbit coupling, but for the values that name the coupling", "program": "dft", "known_error": "We have no test on such magnets, and in our tests on four magnetic dioxides of actinides HSE06 missed the measured gap by 0.3 eV on average."}, "notes": ["If this gap lies between the filled and the empty d levels of Ni, HSE06 may overstate it, since in pyrite it sets such levels over 1 eV farther apart than GW does (Zhang and Jiang, 2021, Front. Chem. 9, 747972).", "That is with the moments along c, and is only an estimate, since a magnet's band edges may be other states in the two methods.", "Coordinates of k are in the reciprocal axes of the conventional cell.", "The remaining notes are on the crystal's structure and ground state.", "Nearly all the compounds of Cm from which the hull is built are copies of like elements' compounds, so a missing competing phase is likelier than usual.", "r²SCAN+U can choose the wrong magnetic order, or give one to a crystal that really has none."], "values": {"band_gap_eV": 2.75, "gap_type": "indirect", "valence_top_at": "zone-boundary point k = (0.5, 0, 0.5)", "conduction_bottom_at": "zone-boundary point k = (0, 0.5, 1)", "least_direct_gap_eV": 2.97, "least_direct_gap_at": "zone-boundary point k = (0, 0.5, 1)", "band_gap_with_spin_orbit_eV": 2.24, "sizes_of_the_largest_moments_within_atomic_spheres_μB": {"Cm": 6.43}}, "structure": {"cell": {"a": 5.458, "c": 12.856}, "sites": [["Mg", "3a", 0, 0, 0], ["Ni", "3b", 0, 0, 0.5], ["Cm", "6c", 0, 0, 0.2533], ["O", "18f", 0.0183, 0.437, 0.2488]], "relaxed_in": "r²SCAN+U (U = 2.4 eV on Ni)", "starting_structure": "a guess, made by putting other elements into another crystal's structure, with its cell estimated from like compounds, by learned potentials and a fit to DFT's volumes"}, "ground_state": {"method": "r²SCAN+U", "program": "dft", "energy_above_hull_meV_per_atom": 51, "band_gap_eV": 1.31, "band_gap_with_spin_orbit_eV": 0.8, "magnetic_order": "antiferromagnetic"}, "notes_on_the_results": {"notes": ["The gap with spin–orbit coupling is HSE06's, less the 0.51 eV that the coupling takes from the gap in r²SCAN+U on this structure."]}, "run_times": {"this_property": ["HSE06 single point (10 atoms, 4×4×4 k-mesh, spin-polarised): 1.8 min on 16 vCPUs (AMD EPYC)."]}}